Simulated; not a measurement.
{"formula": "Ba2InAlO5", "space_group": "P6_3/mmc", "property": "orbital make-up of the electronic states", "method": {"name": "r²SCAN, with Löwdin's projections of the states", "program": "our DFT code", "known_error": "In our tests on 61 crystals, our DFT code and VASP agreed within 0.05 eV on a centre and 1 point on a share nine times in ten, but another choice of orbitals often changes a share by 10 to 60% of itself, and typically moves a centre by 0.1 eV, or by 0.3 for an early metal's d and 0.7 for a metal's p."}, "notes": ["Our DFT code projects the states on free atoms' orbitals, made orthogonal by Löwdin's method, and our own script averages over energy, so counts and shares are approximate.", "A shell's centre is the mean energy of the middle 80% of its filled states, over all its element's atoms, and its marks are the means around their 10% and 90% points. Its count includes its share of the bonds, so a formally empty shell has one too.", "What a shell has below the lowest energy that is counted, as in the 2s bands of N, O and F, is left out, so its count can be short.", "Energies are from the valence-band top, and states are counted down to −12 eV, or −17 for Ba 5p and In 5s. A shell may have gaps between its marks, so its centre is a mean and needn't be a level. Weight in a distant band can pull a mark far out, and the centre too.", "The shares of the highest filled and the lowest empty state are means over any states that are degenerate with them. Those within 0.3 eV can differ, since a flatter band nearby can outweigh that state.", "The empty d shell of Ba is projected on for the shares, and not for the counts.", "The d shell of Ba is wide enough to take in part of the neighbours' states, so its weight in the filled states can be too high.", "These states are calculated without spin–orbit coupling, which would split Ba 5p and In 5p.", "The remaining notes are on the crystal's structure and ground state.", "A real form can lie above another if it is made at high pressure or temperature. DFT can also misrank two forms, as r²SCAN puts rutile above anatase, and hcp Co above bcc.", "The gap of an oxide of Zn, Cd, In or tetravalent Sn in r²SCAN is often half the real one."], "caution": "Some of these results are doubtful; see the notes after them.", "structure": {"cell": {"a": 5.86, "c": 19.765}, "sites": [["Ba", "2a", 0, 0, 0], ["Ba", "2c", "1/3", "2/3", 0.25], ["Ba", "4f", "1/3", "2/3", 0.6057], ["In", "4f", "1/3", "2/3", 0.0667], ["Al", "4e", 0, 0, 0.1631], ["O", "2b", 0, 0, 0.25], ["O", "6g", 0.5, 0, 0], ["O", "12k", 0.1633, 0.3266, 0.1338]], "relaxed_in": "r²SCAN", "starting_structure": "a measured one from the Crystallography Open Database"}, "values": {"filled_shells": {"Ba 5p": {"electrons_per_atom": 5.9, "centre_eV": -11.21, "lower_mark_eV": -12.0, "upper_mark_eV": -10.5}, "In 5s": {"electrons_per_atom": 0.5, "centre_eV": -5.31, "lower_mark_eV": -6.3, "upper_mark_eV": -3.4}, "In 5p": {"electrons_per_atom": 0.8, "centre_eV": -3.27, "lower_mark_eV": -6.8, "upper_mark_eV": -1.5}, "Al 3p": {"electrons_per_atom": 0.8, "centre_eV": -3.21, "lower_mark_eV": -6.7, "upper_mark_eV": -1.8}, "O 2p": {"electrons_per_atom": 5.2, "centre_eV": -1.91, "lower_mark_eV": -4.4, "upper_mark_eV": -0.7}}, "shares_within_0.3_eV_of_the_valence_band_top_percent": {"O 2p": 94, "Ba 5d": 2, "In 5p": 1, "the rest": 4}, "shares_within_0.3_eV_of_the_conduction_band_bottom_percent": {"Ba 5d": 31, "O 2p": 5, "In 5s": 3, "Al 3p": 2, "In 5p": 1, "the rest": 59}, "shares_of_the_highest_filled_state_percent": {"O 2p": 95, "Ba 5d": 1, "the rest": 4}, "shares_of_the_lowest_empty_state_percent": {"Ba 5d": 29, "In 5s": 4, "Al 3p": 1, "O 2p": 1, "the rest": 64}}, "ground_state": {"method": "r²SCAN", "program": "our DFT code", "energy_above_hull_meV_per_atom": 18, "magnetic_order": "none"}, "notes_on_the_results": {"notes": ["The highest energy at which Ba 5p holds most of the states is −10.74 eV, and the next band begins 4.10 eV above that.", "The rest of the states lies in shells that aren't named, such as most elements' outer s, or in no orbital, as between the atoms. At the conduction-band bottom it is so large that the named shells are a poor description. Most metals' empty p shells aren't projected on, so their neighbours' counts and shares take in part of that weight.", "The remaining notes are on the crystal's structure and ground state.", "The crystal lies 18 meV per atom above another structure of this formula, one built by analogy with a form of Ba₂InGaO₅, in space group Imma."]}, "run_times": {"this_property": ["Our DFT code, r²SCAN single point with density of states, 2 runs (36 atoms, 75 k-points, 363-point k-mesh for the density of states): 46 to 48 s each on 16 vCPUs (AMD EPYC).", "Of these, the runs added for the analysis of the shells (methods run: r²SCAN) used 13 vCPU-minutes.", "Of these, the runs added for the analysis of the band edges (methods run: r²SCAN) used 12 vCPU-minutes.", "A calculation may also rest on runs that weren't added for it."]}}